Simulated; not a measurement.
{"formula": "SrAg2As2", "space_group": "I4/mmm", "property": "orbital make-up of the electronic states", "method": {"name": "r²SCAN, with Löwdin's projections of the states", "program": "our DFT code", "known_error": "In our tests on 61 crystals, our DFT code and VASP agreed within 0.05 eV on a centre and 1 point on a share nine times in ten, but another choice of orbitals often changes a share by 10 to 60% of itself, and typically moves a centre by 0.1 eV, or by 0.3 for an early metal's d and 0.7 for a metal's p."}, "notes": ["Our DFT code projects the states on free atoms' orbitals, made orthogonal by Löwdin's method, and our own script averages over energy, so counts and shares are approximate.", "A shell's centre is the mean energy of the middle 80% of its filled states, over all its element's atoms, and its marks are the means around their 10% and 90% points. Its count includes its share of the bonds, so a formally empty shell has one too.", "Energies are from the Fermi level, and states are counted down to −12 eV, or −17 for As 4s and As 4p. A shell may have gaps between its marks, so its centre is a mean and needn't be a level. Weight in a distant band can pull a mark far out, and the centre too.", "Densities of states are of both spins, and are converged to about 5%, except beside narrow peaks and in dips. Those at the Fermi level are averaged over about 0.1 eV, so beside a steep edge they take in its tail.", "The rest of the states lies in shells that aren't named, such as most elements' outer s, or in no orbital, as between the atoms. Most metals' empty p shells aren't projected on, so their neighbours' counts and shares take in part of that weight.", "The empty d shell of Sr is projected on for the shares, and not for the counts.", "The d shell of Sr is wide enough to take in part of the neighbours' states, so its weight at the Fermi level can be too high."], "structure": {"cell": {"a": 4.382, "c": 11.584}, "sites": [["Sr", "2a", 0, 0, 0], ["Ag", "4d", 0, 0.5, 0.25], ["As", "4e", 0, 0, 0.3888]], "relaxed_in": "r²SCAN", "starting_structure": "a calculated one from the Alexandria database"}, "values": {"filled_shells": {"Ag 4d": {"electrons_per_atom": 9.8, "centre_eV": -5.18, "lower_mark_eV": -6.0, "upper_mark_eV": -3.7}, "As 4s": {"electrons_per_atom": 1.8, "centre_eV": -11.38, "lower_mark_eV": -12.7, "upper_mark_eV": -5.7}, "As 4p": {"electrons_per_atom": 4.2, "centre_eV": -3.47, "lower_mark_eV": -6.3, "upper_mark_eV": -1.0}}, "states_at_the_fermi_level_per_eV_per_atom": 0.36, "mean_states_per_eV_per_atom_in_ranges_from_the_fermi_level": {"−1.5 to 0 eV": 0.25, "−0.3 to 0 eV": 0.27, "0 to 0.3 eV": 0.4, "0 to 1.5 eV": 0.27}, "shares_at_the_fermi_level_percent": {"As 4p": 55, "Sr 4d": 17, "As 4s": 7, "Ag 4d": 7, "the rest": 15}, "states_at_the_fermi_level_per_eV_per_atom_of_its_element": {"Sr 4d": 0.3, "Ag 4d": 0.06, "As 4s": 0.062, "As 4p": 0.49}}, "ground_state": {"method": "r²SCAN", "program": "our DFT code", "energy_above_hull_meV_per_atom": 41, "magnetic_order": "none"}, "notes_on_the_results": {"notes": ["Within 1.5 eV of the Fermi level the density of states, per eV and atom and averaged over about 0.1 eV, is highest (0.41) at +0.15 eV. It stays above half of that from −0.38 to +0.93 eV. Within 1.5 eV of the Fermi level it is lowest (0.15) at +1.45 eV."]}, "run_times": {"this_property": ["Our DFT code, r²SCAN single point with density of states, 2 runs (5 atoms, 9×9×9 k-mesh, 16×16×16 k-mesh for the density of states): 40 to 50 s each on 4 vCPUs (AMD EPYC).", "Of these, the runs added for the analysis of the shells (methods run: r²SCAN) used 3.3 vCPU-minutes.", "Of these, the runs added for the analysis of the Fermi level (methods run: r²SCAN) used 2.7 vCPU-minutes.", "A calculation may also rest on runs that weren't added for it."]}}